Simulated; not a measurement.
{"fragment": "SiN(CH3)2", "formula": "SiC2H6N", "covered_by": "C*, 6 in the cell, or 6.2 a nm²", "face": "CsCl-type RuSi(110)", "about": "Part of a network of reactions for the thermal atomic layer deposition of RuSi on itself. The slab was cut from the crystal at rev-vdW-DF2's lattice (a = 2.931 Å), and is 6.3 Å thick, with its lowest 50% of atoms held and Ru and Si outermost. In rev-vdW-DF2 it had the lowest surface energy of 8 endings of 5 low-index faces that aren't polar, each in its smallest cell, at chemical potentials midway between those of the film's equilibria with its two neighbouring solids. In rev-vdW-DF2's tests of this slab with Cl, CO and an adatom, a finer k-mesh than the energies' moved an energy of adsorption by up to 0.03 eV (1.5%), a wider cell (where the site was the same) by 0.02 eV (1.1%), and more held layers by 0.04 eV (2.2%), where the percentages are of those energies' mean size. The film is taken to be this form of the crystal, though it may grow in another, or be amorphous.", "method": "Plane-wave PAW DFT in our DFT code. rev-vdW-DF2 made the structures and vibrations, from starts that learned potentials proposed, and r²SCAN+rVV10, optB88-vdW and RPBE are single points on those structures. optB88-vdW is close kin to rev-vdW-DF2, so their agreement shows little. RPBE has no dispersion, so it binds large fragments too weakly, to the slab and to each other. A star marks what is adsorbed. Energies are electronic, with no zero-point energy unless they say so. PET-MAD ran with D3 dispersion. The slab is Ru32Si32, with its lowest 32 atoms held, in a cell of 0.97 nm² by 25 Å, with a dipole correction. Its k-mesh is 2×2 shifted for structures and 3×3 for energies, which are extrapolated from a Gaussian smearing of 0.2 eV. Each energy had a search for lower electronic states. rev-vdW-DF2's also tested for a magnet, and the other methods have spin only where it found one. In a bond or a structure the slab's atoms are marked (s) and the layer's (l), and z is from the slab's highest atom under the layer alone. Atoms count as bonded within 1.22 times the sum of their covalent radii plus 0.1 Å, and hollows of different stacking aren't told apart. Wavenumbers are with the slab held still, so by the reduced mass the stretch of a bond to one of its atoms is too low, by up to about half where that atom is much the lighter. The layer is held still too, so the stretch of a heavy atom's bond to one of its light atoms can be several times too low. The layer's copies are spectators, and whatever the equation names is added to them. Every structure has that same count, which stay whole on the slab but are arranged anew, and its energy is taken against the layer alone, as its own search arranged it, which needn't be the lowest way. What is added can squeeze the spectators into the rest of a small cell, which can cost more than on a wide face at this coverage. Only a metal atom that is added, bare or in a complex, may bond to spectators, and not if one of its ligands is their like. Any other bond to one counts as another species, and so as another step. Whether such a layer would form, or last at a process's temperature, isn't tested here.", "the_layer_alone_in_rev-vdW-DF2": {"copies_by_their_bonds": {"C to 3 Ru and 2 Si": 3, "C to 2 Ru and 2 Si": 1, "C to 1 Ru and 2 Si": 1, "C to 2 Ru and 1 Si": 1}, "it_rebuilds_the_face": "It moves atoms of the slab by up to about 1.7 Å."}, "known_errors": ["Against 9 binding energies of H, O and small molecules on Ru, Rh and Ir, derived from measurements, the mean absolute error was 0.33 eV (29% of the mean size) in rev-vdW-DF2, 0.49 (43%) in r²SCAN+rVV10, 0.33 (29%) in optB88-vdW and 0.29 (25%) in RPBE. In rev-vdW-DF2, all of them were too strong. RPBE's error is mostly that of NH₃ and two alkanes, which it binds too weakly or not at all. In rev-vdW-DF2, 7 differences between them of over 0.2 eV (0.61 on average) were 25% off, and 100% had the right sign. So rev-vdW-DF2 missed our pass mark (0.2 eV and 25%, with differences under 50% off and 85% right in sign). Trends between faces are barely tested. No measured case had a halogen, a precursor or a large ligand, or was on Mo or a compound.", "That check is of clean faces. Among spectators only two values were checked, water's binding among O on Ru and CO's barrier to burning among O on Rh (with 0.44 of a layer, against the measured 0.5), and the mean absolute error was 0.18 eV (20% of the mean size) in rev-vdW-DF2, 0.33 (37%) in r²SCAN+rVV10, 0.18 (21%) in optB88-vdW and 0.27 (30%) in RPBE. These are too few for a pass.", "A lower arrangement may exist. A fragment that is no step's reactant has seldom had such a start.", "Of 161 random states and tops on covered faces, a search twice as long from another seed found one lower by over 0.1 eV for 29 (18%), by 1.12 eV at most, and only a higher one for 25. It found one for 1 of the 2 that had none.", "In 14 random cases with no spin in the narrower cells, VASP's r²SCAN+rVV10 gave the saddles' heights over their two ends within 0.008 eV of this program's on average (1.0% of their mean size), and 0.04 eV at worst."], "search": "The learned potential PET-MAD relaxed 128 starts, and then 64 changes to the lowest. Some were set aside, as it bonded to a spectator (85 starts); one of the slab's atoms left its site (1 start). Another learned potential relaxed the lowest again. DFT relaxed 5 of the proposed structures.", "reaction": "2 CH4(g) + NH3(g) + SiH4(g) → SiN(CH3)2* + 4.5 H2(g)", "its_energy_eV": {"covered": {"rev-vdW-DF2": 1.2, "r²SCAN+rVV10": 1.41, "optB88-vdW": 1.25, "RPBE": 2.33, "range": "1.13 eV, 73% of their mean size (0.21 eV without RPBE)", "signs": "agree"}, "clean": {"rev-vdW-DF2": 0.34, "r²SCAN+rVV10": 0.54, "optB88-vdW": 0.42, "RPBE": 1.4}}, "rise_from_the_clean_face_eV": {"rev-vdW-DF2": 0.86, "r²SCAN+rVV10": 0.87, "optB88-vdW": 0.83, "RPBE": 0.94, "range": "0.11 eV, 13% of their mean size (0.04 eV without RPBE)", "signs": "agree"}, "in_rev-vdW-DF2": {"bonded": "Si to 2 Ru and 1 Si", "bonded_on_the_clean_face": "Si to 2 Ru and 2 Si", "bonds_to_the_slab_Å": {"Si10–Ru(s)": [2.33, 2.34], "Si10–Si(s)": [2.52]}, "own_bonds_Å": {"C1–N5": 1.46, "N5–C6": 1.46, "N5–Si10": 1.7}, "bader_charge_e": 0.56, "bader_charges_e": {"C1": 0.33, "N5": -1.46, "C6": 0.34, "Si10": 1.22}, "work_function_eV": {"the_layer_alone": 4.99, "with_it": 4.13}, "wavenumbers_cm-1": "35 65 76 154 190 197 208 232 289 345 390 700 975 1042 1073 1123 1149 1271 1394 1417 1422 1435 1437 1460 2907 2912 2959 2966 3010 3014", "to_the_nearest_spectators_Å": ["H2–C(l) 3.12", "H8–C(l) 3.21", "Si10–C(l) 3.43"], "structure_Å": "C1 0.00 0.00 2.47; H2 -0.90 0.63 2.48; H3 -0.23 -0.91 1.90; H4 0.27 -0.27 3.50; N5 1.10 0.71 1.83; C6 1.51 1.94 2.51; H7 1.80 1.73 3.55; H8 0.68 2.67 2.51; H9 2.37 2.39 1.99; Si10 1.74 0.23 0.33; Si(s) 0.34 1.16 -1.56; Ru(s) 2.99 1.13 -1.43; Ru(s) 1.24 -1.24 -1.41; C(l) -2.97 1.47 0.30; C(l) -1.03 4.25 0.31; C(l) 4.83 0.13 -1.15"}, "doubts": ["Some of these results are doubtful; see the notes after them."], "notes_on_the_results": {"doubts": ["SiN(CH3)2*, with the layer, moves an atom of the slab by about 1.84 Å, so it doesn't simply lie on the face as that was cut.", "In rev-vdW-DF2 1 of 5 starts of SiN(CH3)2* didn't stay as they were. The lowest of those moved an atom of the surface by 2.5 Å, 1.38 eV below the given state, which may be short-lived."]}, "run_times": ["a search for a fragment's layers with the learned potential PET-MAD (80 atoms): 1,987 s on 16 vCPUs (AMD EPYC).", "anneals by molecular dynamics, and relaxations with a learned potential, and not DFT (70 atoms): 139 s on one shared H100.", "relaxations with a learned potential, and not DFT, 2 runs (70 to 80 atoms): 1 s each on one shared H100.", "rev-vdW-DF2 relaxation of a slab in our DFT code, 10 runs (70 to 80 atoms): 54 to 279 s each on 16 vCPUs (AMD EPYC, Intel Xeon).", "rev-vdW-DF2 single point on a slab in our DFT code, with a search for lower electronic states, 4 runs (70 to 80 atoms): 19 to 249 s each on 16 vCPUs (AMD EPYC).", "a search for a fragment's poses with the learned potential PET-MAD (74 atoms): 347 s on 16 vCPUs (AMD EPYC).", "a search for a fragment's poses among spectators with the learned potential PET-MAD (80 atoms): 936 s on 16 vCPUs (Intel Xeon).", "r²SCAN+rVV10 single point on a slab in our DFT code, with a search for lower electronic states, 2 runs (70 to 80 atoms): 112 to 269 s each on 16 vCPUs (AMD EPYC, Intel Xeon).", "optB88-vdW single point on a slab in our DFT code, with a search for lower electronic states, 2 runs (70 to 80 atoms): 48 to 126 s each on 16 vCPUs (AMD EPYC, Intel Xeon).", "RPBE single point on a slab in our DFT code, with a search for lower electronic states, 2 runs (70 to 80 atoms): 32 to 41 s each on 16 vCPUs (AMD EPYC, Intel Xeon).", "rev-vdW-DF2 force constants of an adsorbate by finite differences in our DFT code, 2 runs (80 atoms): 442 to 1,065 s each on 16 vCPUs (AMD EPYC, Intel Xeon)."]}